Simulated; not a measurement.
{"formula": "CuInAl4S8", "space_group": "R3m", "property": "spontaneous polarisation and its reversal", "method": {"name": "r²SCAN, by the Berry phase along a path from a relaxed non-polar structure, at 0 K", "program": "The DFT code, with our own scripts for that structure, the path, the branch and the barrier", "known_error": "The error of these figures isn't known, since our tests against measurement counted no such run."}, "notes": ["Of four far references that were found, DFT was given only the two that a learned potential, PET-OMat, chose after relaxing each itself. No value here is the potential's.", "References were sought only in the crystal's primitive cell. An antipolar order that needs a larger cell wasn't tried, and could lie far lower, even below the crystal.", "The search can miss a real ferroelectric, as in our tests it did NaNO₂, which reverses by turning its groups.", "The remaining notes are on the crystal's structure and ground state.", "r²SCAN puts Cu's and Ag's filled d levels too high, so such a compound's gap is typically 0.6 to 1.1 eV too narrow, and can close."], "caution": "Some of these results are doubtful; see the notes after them.", "structure": {"cell": {"a": 7.128, "c": 17.661}, "sites": [["Cu", "3a", 0, 0, 0], ["In", "3a", 0, 0, 0.3699], ["Al", "3a", 0, 0, 0.7504], ["Al", "9b", 0.1571, 0.8429, 0.21], ["S", "3a", 0, 0, 0.1311], ["S", "3a", 0, 0, 0.6179], ["S", "9b", 0.1605, 0.8395, 0.4658], ["S", "9b", 0.1705, 0.8295, 0.9499]], "relaxed_in": "r²SCAN", "starting_structure": "a calculated one from the Materials Project"}, "values": {"spontaneous_polarisation_μC_per_cm2": null, "switching_barrier_upper_bound_meV_per_atom": null, "polar_well_depth_upper_bound_meV_per_atom": null, "ideal_switching_field_upper_bound_MV_per_cm": null}, "ground_state": {"method": "r²SCAN", "program": "dft", "energy_above_hull_meV_per_atom": 29, "magnetic_order": "none"}, "notes_on_the_results": {"notes": ["This run failed a check, so its figures are only in these notes, as calculated, and aren't given as values. The route that was found is so long and so high that it says little of the crystal's own polarisation.", "The polarisation came out as 44.5 μC/cm², along −c. The polarisation is the change from the reference, a non-polar structure halfway to the reversed crystal, on the one branch that the Berry phase follows over 10 points of a path from there to the crystal, which are interpolated and not relaxed. It is the charge that this route carries, and one that moves other atoms, or turns whole molecules, can give another size or the opposite sign.", "Relaxed with its symmetry held, the reference has space group P-1, and came out 77.7 meV per atom above the crystal.", "With its own axes and origin, it has a = 6.903 Å, b = 6.958 Å, c = 6.974 Å, alpha = 61°, beta = 60.42° and gamma = 75.6°, with Cu at 1a (0, 0, 0), In at 1g (0, 0.5, 0.5), Al at 2i (0.4613, 0.487, 0.7704), Al at 2i (0.4821, 0.9995, 0.2427), S at 2i (0.2597, 0.1587, 0.0276), S at 2i (0.2724, 0.6682, 0.5225), S at 2i (0.2796, 0.6703, 0.031) and S at 2i (0.3006, 0.1761, 0.5118).", "From the reference to the crystal, the crystal's sites move along the polarisation by Cu +0.73, In +0.08, Al1 +2.09, Al2 0.00, S1 +0.06, S2 −0.01, S3 +0.02 and S4 −0.04 Å, measured from the mean of the S atoms.", "Barrier to reversal: at most 292 meV per atom, at 43% of the way from the crystal to the reference. The points between the two are interpolated and not relaxed, so the hump may be far smaller or absent on a better path, and another route could be easier. Without the hump, the barrier would be the reference's own height.", "Ideal switching field: at most 170 MV/cm, from the path's steepest slope of the energy against the polarisation, with the whole crystal turning over at once. Real crystals switch at far lower fields, by moving the walls between domains, if they don't break down first.", "The path has a gap at every point that was calculated, and the reference's is 0.87 eV.", "Another reference, in space group C2/m, lies 105 meV per atom above the crystal. It gives no polarisation, since it has no gap, or one under 0.15 eV, in r²SCAN (whose gaps are usually too narrow).", "The search found only far references, which take a large shear, or a shift of over 1.2 Å for some atom or 0.56 Å as a root mean square. A real crystal may well not switch by so long a route."]}, "run_times": {"this_property": ["The learned potential PET-OMat, screening of polarisation-switching paths (14 atoms, 4 paths): 33 s on 4 vCPUs (AMD EPYC).", "r²SCAN relaxation, 4 runs (14 atoms): from 11 s (48 k-points, 7 steps) to 39 s (144 k-points, 5 steps) on 16 vCPUs (Intel Xeon), summing to 85 s.", "r²SCAN single point, 2 runs (14 atoms): 11 s (7×7×7 k-mesh) and 37 s (180 k-points) on 16 vCPUs (Intel Xeon).", "r²SCAN single point with band energies, 2 runs (14 atoms, 120 k-points): 10 s (bands at 14 k-points) and 14 s (bands at 261 k-points) on 16 vCPUs (Intel Xeon).", "r²SCAN single point with Berry-phase polarisation, 9 runs (14 atoms, 7×7×7 k-mesh): 25 to 86 s each on 16 vCPUs (Intel Xeon), summing to 5.8 min.", "r²SCAN single point with Berry-phase polarisation (14 atoms, 7×7×7 k-mesh): 38 s on 4 vCPUs (Intel Xeon).", "Together these used 2.3 vCPU-hours."]}}